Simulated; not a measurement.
{"series": "on amorphous SiO₂ with 4.1 OH per nm²: first M(C₅H₅)(NMe₂)₃ binds at O–H and loses NMe₂ as HNMe₂; then the grafted group loses NMe₂ as HNMe₂ to another O–H; and in this step the grafted group loses NMe₂ as HNMe₂ to another O–H", "what_changes": "the central atom M", "about": "These values are gathered from the members' own records, and the series may have further members that aren't given here. A pair of members is compared in the methods that have both. The methods disagree on it if two put it in opposite orders, each by more than any stated margin, and it's otherwise too close to tell if one is within that margin. Signs are counted likewise. A percentage is null where the mean size is within the margin. Agreement between methods doesn't show that they're right.", "quantities": [{"quantity": "the barrier from the lowest earlier minimum on the surface to the saddle, in eV", "methods_and_checks": ["Plane-wave PAW DFT on slabs in the DFT code, with no zero-point terms. A learned potential proposed the structures, r²SCAN+rVV10 converged them, and any other method is a single point on those. This sort of step missed our check against measurements. Against 4 measured apparent activation energies, of silanes with silica's OH and of water with Al–CH₃, with zero-point terms added, r²SCAN+rVV10 was off by 0.27 eV on average (31% of their mean size), and too low in 2. On the same structures the error was 0.26 eV (30%) in HSE06-D3(BJ), 0.28 eV (33%) in rev-vdW-DF2, 0.48 eV (56%) in RPBE. Of 5 differences over 0.3 eV between those cases, r²SCAN+rVV10 had the right sign in 3, and was off by 0.45 eV (55%) on average. One reference was measured in supercritical CO₂, and one is our slope through two measured rates. No barrier of a metal precursor, or on a nitride, was checked. As a rough test of energies, one molecule's ligand exchanges in r²SCAN+rVV10 released this share of a whole cycle's measured heat, which includes the film's condensation: 72% for Al₂O₃. RPBE has no dispersion term, so can put a state that dispersion binds, as it does a large adsorbed molecule, far too high. The methods' agreement is therefore also counted without it."], "members": [{"member": "Hf", "note": "Its own record lists a doubt. Its step draws two distant sites together, and its energies may be far lower at a closer pair. Its first exchange was kept to paired silanols, and so may be at another site than that exchange's own record has. It lies at whichever site of one amorphous patch its own search chose, so a difference from another member can be that of their sites.", "r²SCAN+rVV10": 2.36, "HSE06-D3(BJ)": 2.74, "rev-vdW-DF2": 2.46, "RPBE": 3.57, "ωB97M-V": 2.35}, {"member": "Zr", "note": "Its own record lists a doubt. Its step draws two distant sites together, and its energies may be far lower at a closer pair. Its first exchange was kept to paired silanols, and so may be at another site than that exchange's own record has. It lies at whichever site of one amorphous patch its own search chose, so a difference from another member can be that of their sites.", "r²SCAN+rVV10": 0.19, "HSE06-D3(BJ)": 0.26, "rev-vdW-DF2": 0.17, "RPBE": 0.19, "ωB97M-V": 0.3}], "agreement": {"margin": 0.03, "all methods but RPBE": {"on_each_member's_sign": {"agree": 2, "disagree": 0}, "on_each_pair's_order": {"agree": 1, "disagree": 0}}, "all methods": {"on_each_member's_sign": {"agree": 2, "disagree": 0}, "on_each_pair's_order": {"agree": 1, "disagree": 0}}, "HSE06-D3(BJ) against r²SCAN+rVV10": {"on_each_member's_sign": {"agree": 2, "disagree": 0}, "on_each_pair's_order": {"agree": 1, "disagree": 0}, "mean_difference": 0.225, "mean_absolute_difference_as_percent_of_the_mean_size": 17.6, "mean_absolute_difference_in_changes_between_members_as_percent_of_their_mean_size": 14.3}, "rev-vdW-DF2 against r²SCAN+rVV10": {"on_each_member's_sign": {"agree": 2, "disagree": 0}, "on_each_pair's_order": {"agree": 1, "disagree": 0}, "mean_difference": 0.04, "mean_absolute_difference_as_percent_of_the_mean_size": 4.7, "mean_absolute_difference_in_changes_between_members_as_percent_of_their_mean_size": 5.5}, "ωB97M-V against r²SCAN+rVV10": {"on_each_member's_sign": {"agree": 2, "disagree": 0}, "on_each_pair's_order": {"agree": 1, "disagree": 0}, "mean_difference": 0.05, "mean_absolute_difference_as_percent_of_the_mean_size": 4.7, "mean_absolute_difference_in_changes_between_members_as_percent_of_their_mean_size": 5.5}, "RPBE against r²SCAN+rVV10": {"on_each_member's_sign": {"agree": 2, "disagree": 0}, "on_each_pair's_order": {"agree": 1, "disagree": 0}, "mean_difference": 0.605, "mean_absolute_difference_as_percent_of_the_mean_size": 47.5, "mean_absolute_difference_in_changes_between_members_as_percent_of_their_mean_size": 55.8}}}, {"quantity": "the largest rise on the whole way from the reactants to the products, any desorption included, in eV", "methods_and_checks": ["Plane-wave PAW DFT on slabs in the DFT code, with no zero-point terms. A learned potential proposed the structures, r²SCAN+rVV10 converged them, and any other method is a single point on those. This sort of step missed our check against measurements. Against 4 measured apparent activation energies, of silanes with silica's OH and of water with Al–CH₃, with zero-point terms added, r²SCAN+rVV10 was off by 0.27 eV on average (31% of their mean size), and too low in 2. On the same structures the error was 0.26 eV (30%) in HSE06-D3(BJ), 0.28 eV (33%) in rev-vdW-DF2, 0.48 eV (56%) in RPBE. Of 5 differences over 0.3 eV between those cases, r²SCAN+rVV10 had the right sign in 3, and was off by 0.45 eV (55%) on average. One reference was measured in supercritical CO₂, and one is our slope through two measured rates. No barrier of a metal precursor, or on a nitride, was checked. As a rough test of energies, one molecule's ligand exchanges in r²SCAN+rVV10 released this share of a whole cycle's measured heat, which includes the film's condensation: 72% for Al₂O₃. RPBE has no dispersion term, so can put a state that dispersion binds, as it does a large adsorbed molecule, far too high. The methods' agreement is therefore also counted without it."], "members": [{"member": "Hf", "note": "Its own record lists a doubt. Its step draws two distant sites together, and its energies may be far lower at a closer pair. Its first exchange was kept to paired silanols, and so may be at another site than that exchange's own record has. It lies at whichever site of one amorphous patch its own search chose, so a difference from another member can be that of their sites.", "r²SCAN+rVV10": 2.36, "HSE06-D3(BJ)": 2.74, "rev-vdW-DF2": 2.46, "RPBE": 3.57, "ωB97M-V": 2.35}, {"member": "Zr", "note": "Its own record lists a doubt. Its step draws two distant sites together, and its energies may be far lower at a closer pair. Its first exchange was kept to paired silanols, and so may be at another site than that exchange's own record has. It lies at whichever site of one amorphous patch its own search chose, so a difference from another member can be that of their sites.", "r²SCAN+rVV10": 0.63, "HSE06-D3(BJ)": 0.55, "rev-vdW-DF2": 0.56, "RPBE": 0.19, "ωB97M-V": 0.61}], "agreement": {"margin": 0.03, "all methods but RPBE": {"on_each_member's_sign": {"agree": 2, "disagree": 0}, "on_each_pair's_order": {"agree": 1, "disagree": 0}}, "all methods": {"on_each_member's_sign": {"agree": 2, "disagree": 0}, "on_each_pair's_order": {"agree": 1, "disagree": 0}}, "HSE06-D3(BJ) against r²SCAN+rVV10": {"on_each_member's_sign": {"agree": 2, "disagree": 0}, "on_each_pair's_order": {"agree": 1, "disagree": 0}, "mean_difference": 0.15, "mean_absolute_difference_as_percent_of_the_mean_size": 15.4, "mean_absolute_difference_in_changes_between_members_as_percent_of_their_mean_size": 26.6}, "rev-vdW-DF2 against r²SCAN+rVV10": {"on_each_member's_sign": {"agree": 2, "disagree": 0}, "on_each_pair's_order": {"agree": 1, "disagree": 0}, "mean_difference": 0.015, "mean_absolute_difference_as_percent_of_the_mean_size": 5.7, "mean_absolute_difference_in_changes_between_members_as_percent_of_their_mean_size": 9.8}, "ωB97M-V against r²SCAN+rVV10": {"on_each_member's_sign": {"agree": 2, "disagree": 0}, "on_each_pair's_order": {"agree": 1, "disagree": 0}, "mean_difference": -0.015, "mean_absolute_difference_as_percent_of_the_mean_size": 1.0, "mean_absolute_difference_in_changes_between_members_as_percent_of_their_mean_size": 0.6}, "RPBE against r²SCAN+rVV10": {"on_each_member's_sign": {"agree": 2, "disagree": 0}, "on_each_pair's_order": {"agree": 1, "disagree": 0}, "mean_difference": 0.385, "mean_absolute_difference_as_percent_of_the_mean_size": 55.2, "mean_absolute_difference_in_changes_between_members_as_percent_of_their_mean_size": 95.4}}}, {"quantity": "the reaction energy, in eV", "methods_and_checks": ["Plane-wave PAW DFT on slabs in the DFT code, with no zero-point terms. A learned potential proposed the structures, r²SCAN+rVV10 converged them, and any other method is a single point on those. This sort of step missed our check against measurements. Against 4 measured apparent activation energies, of silanes with silica's OH and of water with Al–CH₃, with zero-point terms added, r²SCAN+rVV10 was off by 0.27 eV on average (31% of their mean size), and too low in 2. On the same structures the error was 0.26 eV (30%) in HSE06-D3(BJ), 0.28 eV (33%) in rev-vdW-DF2, 0.48 eV (56%) in RPBE. Of 5 differences over 0.3 eV between those cases, r²SCAN+rVV10 had the right sign in 3, and was off by 0.45 eV (55%) on average. One reference was measured in supercritical CO₂, and one is our slope through two measured rates. No barrier of a metal precursor, or on a nitride, was checked. As a rough test of energies, one molecule's ligand exchanges in r²SCAN+rVV10 released this share of a whole cycle's measured heat, which includes the film's condensation: 72% for Al₂O₃. RPBE has no dispersion term, so can put a state that dispersion binds, as it does a large adsorbed molecule, far too high. The methods' agreement is therefore also counted without it."], "members": [{"member": "Hf", "note": "Its own record lists a doubt. Its step draws two distant sites together, and its energies may be far lower at a closer pair. Its first exchange was kept to paired silanols, and so may be at another site than that exchange's own record has. It lies at whichever site of one amorphous patch its own search chose, so a difference from another member can be that of their sites.", "r²SCAN+rVV10": 0.22, "HSE06-D3(BJ)": 0.35, "rev-vdW-DF2": 0.3, "RPBE": -0.18, "ωB97M-V": 0.15}, {"member": "Zr", "note": "Its own record lists a doubt. Its step draws two distant sites together, and its energies may be far lower at a closer pair. Its first exchange was kept to paired silanols, and so may be at another site than that exchange's own record has. It lies at whichever site of one amorphous patch its own search chose, so a difference from another member can be that of their sites.", "r²SCAN+rVV10": 0.24, "HSE06-D3(BJ)": 0.33, "rev-vdW-DF2": 0.29, "RPBE": -0.17, "ωB97M-V": 0.16}], "agreement": {"margin": 0.03, "all methods but RPBE": {"on_each_member's_sign": {"agree": 2, "disagree": 0}, "on_each_pair's_order": {"agree": 0, "disagree": 0, "too_close_to_tell": 1}}, "all methods": {"on_each_member's_sign": {"agree": 0, "disagree": 2}, "on_each_pair's_order": {"agree": 0, "disagree": 0, "too_close_to_tell": 1}}, "HSE06-D3(BJ) against r²SCAN+rVV10": {"on_each_member's_sign": {"agree": 2, "disagree": 0}, "on_each_pair's_order": {"agree": 0, "disagree": 0, "too_close_to_tell": 1}, "mean_difference": 0.11, "mean_absolute_difference_as_percent_of_the_mean_size": 47.8, "mean_absolute_difference_in_changes_between_members_as_percent_of_their_mean_size": null}, "rev-vdW-DF2 against r²SCAN+rVV10": {"on_each_member's_sign": {"agree": 2, "disagree": 0}, "on_each_pair's_order": {"agree": 0, "disagree": 0, "too_close_to_tell": 1}, "mean_difference": 0.065, "mean_absolute_difference_as_percent_of_the_mean_size": 28.3, "mean_absolute_difference_in_changes_between_members_as_percent_of_their_mean_size": null}, "ωB97M-V against r²SCAN+rVV10": {"on_each_member's_sign": {"agree": 2, "disagree": 0}, "on_each_pair's_order": {"agree": 0, "disagree": 0, "too_close_to_tell": 1}, "mean_difference": -0.075, "mean_absolute_difference_as_percent_of_the_mean_size": 32.6, "mean_absolute_difference_in_changes_between_members_as_percent_of_their_mean_size": null}, "RPBE against r²SCAN+rVV10": {"on_each_member's_sign": {"agree": 0, "disagree": 2}, "on_each_pair's_order": {"agree": 0, "disagree": 0, "too_close_to_tell": 1}, "mean_difference": -0.405, "mean_absolute_difference_as_percent_of_the_mean_size": 176.1, "mean_absolute_difference_in_changes_between_members_as_percent_of_their_mean_size": null}}}]}